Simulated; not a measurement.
{"series": "β-Hydride elimination from NMe2 in MH(NMe2), in the gas", "what_changes": "the central atom, M", "about": "These values are gathered from the members' own records, and the series may have further members that aren't given here. A pair of members is compared in the methods that have both. The methods disagree on it if two put it in opposite orders, each by more than any stated margin, and it's otherwise too close to tell if one is within that margin. Signs are counted likewise. A percentage is null where the mean size is within the margin. Agreement between methods doesn't show that they're right.", "quantities": [{"quantity": "the reaction's enthalpy at 298 K, in kJ/mol", "methods_and_checks": ["Single points, in Gaussian bases, on PBE0-D3(BJ) structures, with shared vibrational and spin–orbit terms. CCSD(T) is in a triple-zeta basis, with MP2's correction to quadruple zeta. A member may never have been made. The check that follows covers only the members that are marked as within it. On 16 measured enthalpies of reductive elimination (of H2, CH4, SiH4 or a halogen, mostly from groups 13 and 14), ωB97M-V is off by a mean of 11 kJ/mol (3.7%), and passes the marks that were set beforehand."], "members": [{"member": "ZnH(NMe2)", "ωB97M-V": 102.5, "PBE0-D3(BJ)": 115.6, "r²SCAN-D4": 112.3, "ωB97M(2)": 109.9, "CCSD(T)": 112.5}, {"member": "SeH(NMe2)", "ωB97M-V": 20.7, "PBE0-D3(BJ)": 31.2, "r²SCAN-D4": 22.6, "ωB97M(2)": 23.7, "CCSD(T)": 17.1}, {"member": "TeH(NMe2)", "ωB97M-V": 40.0, "PBE0-D3(BJ)": 49.8, "r²SCAN-D4": 42.2, "ωB97M(2)": 43.4, "CCSD(T)": 38.8}], "agreement": {"margin": 4.0, "all methods": {"on_each_member's_sign": {"agree": 3, "disagree": 0}, "on_each_pair's_order": {"agree": 3, "disagree": 0}}, "PBE0-D3(BJ) against ωB97M-V": {"on_each_member's_sign": {"agree": 3, "disagree": 0}, "on_each_pair's_order": {"agree": 3, "disagree": 0}, "mean_difference": 11.1, "mean_absolute_difference_as_percent_of_the_mean_size": 20.5, "mean_absolute_difference_in_changes_between_members_as_percent_of_their_mean_size": 4.0}, "r²SCAN-D4 against ωB97M-V": {"on_each_member's_sign": {"agree": 3, "disagree": 0}, "on_each_pair's_order": {"agree": 3, "disagree": 0}, "mean_difference": 4.63, "mean_absolute_difference_as_percent_of_the_mean_size": 8.5, "mean_absolute_difference_in_changes_between_members_as_percent_of_their_mean_size": 9.7}, "ωB97M(2) against ωB97M-V": {"on_each_member's_sign": {"agree": 3, "disagree": 0}, "on_each_pair's_order": {"agree": 3, "disagree": 0}, "mean_difference": 4.6, "mean_absolute_difference_as_percent_of_the_mean_size": 8.5, "mean_absolute_difference_in_changes_between_members_as_percent_of_their_mean_size": 5.4}, "CCSD(T) against ωB97M-V": {"on_each_member's_sign": {"agree": 3, "disagree": 0}, "on_each_pair's_order": {"agree": 3, "disagree": 0}, "mean_difference": 1.73, "mean_absolute_difference_as_percent_of_the_mean_size": 9.1, "mean_absolute_difference_in_changes_between_members_as_percent_of_their_mean_size": 16.6}}}]}